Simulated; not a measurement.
{"title": "On fluorinated monoclinic ZrO₂(-111), with 18.0 F per nm², AlCl(CH₃)₂ hands one Cl to one Zr atom, and leaves with one of the surface's halogen atoms", "sort": "barrier of a ligand exchange", "process": "A model of a step in thermal atomic layer etching. Materials and reagents are varied systematically, so this pair needn't be a known or workable etch.", "equation": "F* + AlCl(CH₃)₂ → Cl* + AlF(CH₃)₂", "notation": "A star marks what is bound to the surface. Each gas is the one written molecule, though some would condense or form dimers, as those of Al and Ga do strongly.", "surface": "fluorinated monoclinic ZrO₂(-111), with 18.0 F per nm². The reacting atom is one of the top Zr atoms, chosen for its bonds to F. It starts with 5 F and 3 O as neighbours, of which 1 F is terminal. Only paths that hand the ligand to that atom were searched.", "series": [{"series": "On fluorides and fluorinated surfaces, AlCl(CH₃)₂ hands one Cl to a metal atom, and leaves with one of the surface's halogen atoms", "what_changes": "the surface", "here": "fluorinated monoclinic ZrO₂(-111), with 18.0 F per nm²"}, {"series": "On fluorinated monoclinic ZrO₂(-111), with 18.0 F per nm², a reagent hands one Cl to one Zr atom, and leaves with one of the surface's halogen atoms", "what_changes": "the reagent", "here": "AlCl(CH₃)₂"}, {"series": "On fluorinated monoclinic ZrO₂(-111), with 18.0 F per nm², a compound of Al hands one Cl to one Zr atom, and leaves with one of the surface's halogen atoms", "what_changes": "the ligands that stay", "here": "AlCl(CH₃)₂"}, {"series": "On fluorinated monoclinic ZrO₂(-111), with 18.0 F per nm², Al(CH₃)₂L hands one L to one Zr atom, and leaves with one of the surface's halogen atoms", "what_changes": "the ligand L", "here": "Cl"}, {"series": "On fluorinated monoclinic ZrO₂(-111), with 18.0 F per nm², AlCl(CH₃)₂ hands one Cl after another to one Zr atom", "what_changes": "the number that the atom has already", "here": 0}], "method": {"slab": "The slab was cut from the bulk crystal, with 3 trilayers, of which the lowest is held. Some of the top layer's O were each exchanged for two F, at places that were sought with the learned potential PET-MAD and ranked in r²SCAN+rVV10. That layer is an oxyfluoride, with about a quarter of the F below the surface. Its back has the same ending, which is held too. For this record DFT relaxed all but the 48 held atoms of the slab's 132 (Zr₃₆O₄₈F₄₈), in a periodic cell of 11.97 by 12.18 Å at 114° (1.33 nm²) that is 27.5 Å high.", "dft": "Plane-wave PAW DFT, with a cutoff of 570 eV (around which the plane waves fade out), the Γ point alone, Gaussian smearing of 0.02 eV and a dipole correction. Each gas is one molecule in a box, at the same cutoff. Structures were converged on r²SCAN+rVV10's own forces, to 0.03 eV/Å unless a doubt says otherwise, by our optimiser, in which a learned potential only chooses the next point. Each energy is then a single point with a search for lower electronic states, magnetic ones included. The values in HSE06-D3(BJ), rev-vdW-DF2, RPBE and ωB97M-V are such single points on r²SCAN+rVV10's structures, and not those methods' own minima or saddles. RPBE has no dispersion term, so can put a state that dispersion binds, as it does a large adsorbed molecule, far too high.", "search": "Paths were searched with the potential PET-MAD (PET-MAD-S 1.6, learned from r²SCAN without spin), with D3(BJ) added. From 15 choices of reacting atoms it relaxed 224 poses with the bonds half made, tried to climb from 44 of them to saddles, and drove the bonds from 20 other starts, and found 49 paths, repeats included. The choices were of these sorts: Al goes to a terminal F of the same Zr atom; Al goes to a terminal F that isn't bonded to that Zr atom; Al goes to a bridging F of the same Zr atom; Al goes to a bridging F that isn't bonded to that Zr atom. 4 of the lowest paths were then tried in DFT. The record gives one that runs downhill from the gas if there is one, and otherwise the lowest, preferring those without side reactions. Each saddle has a negative curvature in DFT, and was followed down on both sides. A lower path, or another reaction altogether, may exist. Any barrier between the gas and the path's start wasn't searched for in DFT. Where a path's products lie above its saddle, it was ranked mostly by their energy in the potential. The potential also searched for deeper bound states, from about 30 starts in which the ligand had already passed. In r²SCAN+rVV10, none had a rise to the products over 0.1 eV above the path's largest.", "zero_point_terms": "They are harmonic, from the vibrations of 12 atoms at and around the reacting bonds, with all the others held.", "warnings": "The optimiser's points go through the program's interface for dynamics, which can warn of a trajectory's energy whenever the search jumps to an unrelated structure. A real change of electronic state at a given structure shows against its single point, and is then listed as a doubt."}, "known_errors": ["This sort missed our check against the temperatures at which chlorosilanes begin to exchange Cl for F on fluoride powders, which tests only an order. Over 14 cases, the path's highest point over the free reagent in r²SCAN+rVV10 put 16 of 22 like pairs (73%) in the measured order, where the mark was 75% and chance gives 50%. No other reagent or sort of surface was tested. Si(CH₃)₄, which doesn't react, lay above SiCl₄ on 5 of the 5 fluorides that have both values, where the mark was 5 of 6. No single step's measured barrier was found.", "A search with twice the effort and another seed led DFT to a highest saddle or a product over 0.1 eV lower in 8 of 28 repeated cases (by up to 1.19 eV), and to another sort of outcome in 3. On bare oxides alone, it found a lower one in 4 of 7. A finer k-mesh changed 14 cases' energies by 0.003 eV on average (0.4% of their mean size), and by at most 0.01.", "Molecules and crystals passed our check of the changes between like cases, against measured or tabulated enthalpies, which include the vibrations that these energies lack. r²SCAN+rVV10's mean errors, with their shares of the enthalpies' mean size, were 0.17 eV (5%) for 19 sublimations of halides, 0.10 eV (9%) for 13 gaseous dimers and adducts, 0.31 eV (33%) for 9 gas reactions that each exchange two to four F for Cl (half of it from InF₃ alone) and 0.33 eV (35%) for 4 reactions that form gaseous acetylacetonates. In the first two groups its values mostly lie above the enthalpies. On r²SCAN+rVV10's structures the four shares were 4, 8, 50 and 52% in HSE06-D3(BJ); 11, 10, 39 and 46% in rev-vdW-DF2; 43, 42, 41 and 53% in RPBE; 4, 5, 35 and 24% in ωB97M-V.", "Energies are electronic ones, extrapolated to no smearing, with no zero-point, thermal or entropy terms and no spin–orbit coupling. They hold for this slab and coverage, and the slab's size wasn't varied for this case."], "doubts": ["Some of these results are doubtful; see the notes after them."], "reacting_bonds": {"site_and_mechanism": "Al goes to a terminal F of the same Zr atom", "bonds_to_form": ["Cl134–Zr112", "Al133–F131"], "bonds_to_break": ["Al133–Cl134"], "bonds_free_to_break_or_stay": ["F131–Zr112"]}, "outcome": "One saddle was found on the path. The step's largest rise is from the adsorbed complex to the products apart.", "values": [{"quantity": "barrier", "definition": "The energy of the saddle less that of the adsorbed complex. The path itself starts 0.25 eV above the latter, and no barrier between those two was calculated.", "eV": {"r²SCAN+rVV10": 0.79, "HSE06-D3(BJ)": 0.87, "rev-vdW-DF2": 0.72, "RPBE": 0.73, "ωB97M-V": 0.75}, "agreement": "The slab's 4 methods with dispersion span 0.15 eV, or 19% of r²SCAN+rVV10's value.", "zero_point_term_to_add_eV": {"r²SCAN+rVV10": -0.02}}, {"quantity": "saddle's energy from the gas", "definition": "The energy of the saddle less that of the reactants apart. It's negative where the saddle lies below the gas's level.", "eV": {"r²SCAN+rVV10": -0.67, "HSE06-D3(BJ)": -0.74, "rev-vdW-DF2": -0.48, "RPBE": 0.69, "ωB97M-V": -0.74}, "agreement": "The slab's 4 methods with dispersion agree on the sign, and span 0.26 eV, or 39% of r²SCAN+rVV10's value. RPBE, without dispersion, has the opposite sign to r²SCAN+rVV10.", "zero_point_term_to_add_eV": {"r²SCAN+rVV10": 0.04}}, {"quantity": "reverse barrier", "definition": "The energy of the saddle less that of the path's end.", "eV": {"r²SCAN+rVV10": 0.75, "HSE06-D3(BJ)": 0.73, "rev-vdW-DF2": 0.63, "RPBE": 0.43, "ωB97M-V": 0.72}, "agreement": "The slab's 4 methods with dispersion span 0.12 eV, or 16% of r²SCAN+rVV10's value.", "zero_point_term_to_add_eV": {"r²SCAN+rVV10": -0.02}}, {"quantity": "largest rise", "definition": "Each method's own largest rise from one state to a later one, between the reactants and the products, among the states that it calculated. In r²SCAN+rVV10 it's from the adsorbed complex to the products apart.", "eV": {"r²SCAN+rVV10": 2.44, "HSE06-D3(BJ)": 2.5, "rev-vdW-DF2": 2.13, "RPBE": 1.34, "ωB97M-V": 2.45}, "agreement": "The slab's 4 methods with dispersion span 0.37 eV, or 15% of r²SCAN+rVV10's value.", "zero_point_term_to_add_eV": {"r²SCAN+rVV10": -0.06}}, {"quantity": "adsorption energy", "definition": "The energy of the adsorbed complex less that of the reactants apart. It's negative where the gas binds. That state is a chemically bound adduct, with Al133–F128 formed. Only places near the reacting sites were searched.", "eV": {"r²SCAN+rVV10": -1.45, "HSE06-D3(BJ)": -1.6, "rev-vdW-DF2": -1.19, "RPBE": -0.04, "ωB97M-V": -1.49}, "agreement": "The slab's 4 methods with dispersion agree on the sign, and span 0.41 eV, or 28% of r²SCAN+rVV10's value. RPBE, without dispersion, has the same sign as r²SCAN+rVV10.", "zero_point_term_to_add_eV": {"r²SCAN+rVV10": 0.06}}, {"quantity": "reaction energy", "definition": "The energy of the products apart less that of the reactants apart. It's negative where the step releases energy. The surface after was relaxed from this path's end, and may not be in its lowest form.", "eV": {"r²SCAN+rVV10": 0.98, "HSE06-D3(BJ)": 0.89, "rev-vdW-DF2": 0.94, "RPBE": 1.29, "ωB97M-V": 0.96}, "agreement": "The slab's 4 methods with dispersion agree on the sign, and span 0.09 eV, or 9% of r²SCAN+rVV10's value. RPBE, without dispersion, has the same sign as r²SCAN+rVV10.", "zero_point_term_to_add_eV": {"r²SCAN+rVV10": 0.0}}, {"quantity": "reaction energy before anything leaves", "definition": "The energy of the path's end less that of the reactants apart.", "eV": {"r²SCAN+rVV10": -1.42, "HSE06-D3(BJ)": -1.46, "rev-vdW-DF2": -1.11, "RPBE": 0.26, "ωB97M-V": -1.45}, "agreement": "The slab's 4 methods with dispersion agree on the sign, and span 0.35 eV, or 25% of r²SCAN+rVV10's value. RPBE, without dispersion, has the opposite sign to r²SCAN+rVV10.", "zero_point_term_to_add_eV": {"r²SCAN+rVV10": 0.06}}, {"quantity": "desorption energy of what leaves", "definition": "The energy of the products apart less that of the path's end. It includes the surface's relaxation afterwards, and no barrier to it was searched for.", "eV": {"r²SCAN+rVV10": 2.4, "HSE06-D3(BJ)": 2.36, "rev-vdW-DF2": 2.04, "RPBE": 1.04, "ωB97M-V": 2.42}, "agreement": "The slab's 4 methods with dispersion agree on the sign, and span 0.38 eV, or 16% of r²SCAN+rVV10's value. RPBE, without dispersion, has the same sign as r²SCAN+rVV10.", "zero_point_term_to_add_eV": {"r²SCAN+rVV10": -0.06}}, {"quantity": "reaction energy once the surface has settled", "definition": "The same equation's energy, with the surface after in the lowest form that a separate search found for the ligand on that atom. It was relaxed by DFT, at a cutoff of 570 eV throughout, and no path to it was calculated. This record's doubts don't cover that form.", "eV": {"r²SCAN+rVV10": 0.19, "rev-vdW-DF2": 0.16, "RPBE": 0.34, "HSE06-D3(BJ)": 0.13, "ωB97M-V": 0.18}, "agreement": "The slab's 4 methods with dispersion agree on the sign, and span 0.06 eV, or 32% of r²SCAN+rVV10's value. RPBE, without dispersion, has the same sign as r²SCAN+rVV10."}], "rate_constants": {"about": "log₁₀ of rates in s⁻¹ over one saddle at one site, by harmonic transition-state theory. Each takes its method's energies, and r²SCAN+rVV10's quantum vibrations of the atoms that the zero-point terms cover, with those under 50 cm⁻¹ raised to that. The spread is that of the methods with dispersion. It isn't the whole error, since tunnelling, other paths, anharmonic motion and the other atoms' entropy are left out. None is given where a barrier is too low for the theory, or from a molecule that the method binds by under 3kT. They haven't been checked against measurements, and aren't rates of growth or etching.", "tables": [{"of": "From the gas over the saddle. It's for a free site and an ideal gas at 1 Torr, and holds while adsorbed molecules mostly desorb again. None is given where they would mostly fill the site. The products lie above this saddle, so the whole step can be far slower.", "rates": [{"celsius": 150, "log10_per_second": {"r²SCAN+rVV10": null, "HSE06-D3(BJ)": null, "rev-vdW-DF2": 4.3, "RPBE": -9.5, "ωB97M-V": null}}, {"celsius": 250, "log10_per_second": {"r²SCAN+rVV10": null, "HSE06-D3(BJ)": null, "rev-vdW-DF2": 3.5, "RPBE": -7.8, "ωB97M-V": null}}, {"celsius": 350, "log10_per_second": {"r²SCAN+rVV10": 4.4, "HSE06-D3(BJ)": null, "rev-vdW-DF2": 2.9, "RPBE": -6.5, "ωB97M-V": null}}]}, {"of": "From the adsorbed complex over the saddle. The molecule can desorb instead, so this doesn't rank gases by how readily they react. The products lie above this saddle, so the whole step can be far slower.", "rates": [{"celsius": 150, "log10_per_second": {"r²SCAN+rVV10": 3.7, "HSE06-D3(BJ)": 2.7, "rev-vdW-DF2": 4.5, "RPBE": null, "ωB97M-V": 4.1}, "spread_in_decades": 1.8}, {"celsius": 250, "log10_per_second": {"r²SCAN+rVV10": 5.4, "HSE06-D3(BJ)": 4.7, "rev-vdW-DF2": 6.1, "RPBE": null, "ωB97M-V": 5.8}, "spread_in_decades": 1.4}, {"celsius": 350, "log10_per_second": {"r²SCAN+rVV10": 6.7, "HSE06-D3(BJ)": 6.0, "rev-vdW-DF2": 7.2, "RPBE": null, "ωB97M-V": 7.0}, "spread_in_decades": 1.2}]}, {"of": "Backwards from the path's end over the saddle. The molecule can desorb instead, so this doesn't rank gases by how readily they react.", "rates": [{"celsius": 150, "log10_per_second": {"r²SCAN+rVV10": 4.4, "HSE06-D3(BJ)": 4.6, "rev-vdW-DF2": 5.8, "RPBE": 8.2, "ωB97M-V": 4.8}, "spread_in_decades": 1.4}, {"celsius": 250, "log10_per_second": {"r²SCAN+rVV10": 6.1, "HSE06-D3(BJ)": 6.3, "rev-vdW-DF2": 7.2, "RPBE": 9.2, "ωB97M-V": 6.4}, "spread_in_decades": 1.1}, {"celsius": 350, "log10_per_second": {"r²SCAN+rVV10": 7.2, "HSE06-D3(BJ)": 7.4, "rev-vdW-DF2": 8.2, "RPBE": 9.8, "ωB97M-V": 7.5}, "spread_in_decades": 1.0}]}]}, "notes": ["The bond Al133–F131 is already made at the path's start, so the reagent is chemically bound there, and any barrier to that bond's forming is unknown."], "states": {"about": "All of these are r²SCAN+rVV10's, unless a key names another method. An atom's number is its place in the cell, and a bonded neighbour is any atom within about 1.3 times the sum of the covalent radii, which at a saddle can be a mere contact. Energies count from the surface before the step, with any arriving gas far away. An imaginary wavenumber is from DFT's curvature along a direction that the optimiser's model gave, so its size is a lower limit. A slab's gap and edges are those of the whole thin slab at its k-points, surface states and underside included, so they aren't the material's own. Where a molecule has no bound empty level, its LUMO is a state of its box. The dipole is the whole cell's, and is positive where its positive end is on top.", "in_order": [{"state": "the surface before the step", "is": "a minimum", "lengths_Å": {"F131–Zr112": 1.89}, "bonded_neighbours_Å": {"Zr112": "F131 1.89, F102 2.20, F118 2.23, F121 2.33, F117 2.41, O109 2.03, O88 2.17, O86 2.19", "F131": "Zr112 1.89"}, "bader_charges_e": {"Zr112": 2.78, "F131": -0.65}, "gap_eV": {"r²SCAN+rVV10": 4.72, "HSE06-D3(BJ)": 5.87}, "band_edges_from_the_vacuum_eV": {"r²SCAN+rVV10": {"highest_filled": -9.63, "lowest_empty": -4.91}, "HSE06-D3(BJ)": {"highest_filled": -10.51, "lowest_empty": -4.64}}, "dipole_e_Å": 0.02}, {"state": "the arriving gas", "is": "a molecule of AlC₂H₆Cl", "lengths_Å": {"Al133–Cl134": 2.11}, "bonded_neighbours_Å": {"Al133": "C139 1.94, C135 1.94, Cl134 2.11", "Cl134": "Al133 2.11"}, "bader_charges_e": {"Al133": 2.36, "Cl134": -0.85}, "homo_lumo_gap_eV": {"r²SCAN+rVV10": 5.82, "HSE06-D3(BJ)": 6.49}}, {"state": "the adsorbed complex", "is": "a minimum off the path, the lowest that was found with the gas whole, which may lie at another site", "energy_eV": -1.45, "lengths_Å": {"Al133–Cl134": 2.3, "Al133–F128": 1.85, "Cl134–Zr103": 2.69}, "bonded_neighbours_Å": {"Zr103": "O109 1.97, O82 2.08, O91 2.35, F124 2.07, F115 2.07, F94 2.14, F100 2.42, Cl134 2.69", "F128": "Al133 1.85, Zr107 2.06", "Al133": "F128 1.85, C135 1.93, C139 1.94, Cl134 2.30", "Cl134": "Al133 2.30, Zr103 2.69"}, "bader_charges_e": {"Zr103": 2.74, "F128": -0.83, "Al133": 2.42, "Cl134": -0.76, "sum over the atoms from the gas": 0.18}, "gap_eV": {"r²SCAN+rVV10": 1.96, "HSE06-D3(BJ)": 2.86}, "dipole_e_Å": -0.01, "other_bonds_since_the_reactants": "Zr103–Cl134 and F128–Al133 formed, and Zr107–F125 parted"}, {"state": "the path's start", "is": "a minimum", "energy_eV": -1.2, "lengths_Å": {"Cl134–Zr112": 4.01, "Al133–F131": 1.86, "Al133–Cl134": 2.3, "F131–Zr112": 2.05}, "other_bonds_since_the_reactants": "Zr103–Cl134 formed"}, {"state": "the saddle", "is": "a saddle", "energy_eV": -0.67, "lengths_Å": {"Cl134–Zr112": 2.76, "Al133–F131": 1.75, "Al133–Cl134": 3.23, "F131–Zr112": 2.13}, "angles_deg": {"Al133–Cl134–Zr112": 76, "F131–Zr112–Cl134": 72, "Cl134–Al133–F131": 64, "Zr112–F131–Al133": 143}, "imaginary_wavenumber_per_cm": 60, "bonded_neighbours_Å": {"Zr112": "O109 2.05, O86 2.13, O88 2.13, F131 2.13, F118 2.23, F121 2.23, F102 2.26, F117 2.55, Cl134 2.76", "F131": "Al133 1.75, Zr112 2.13", "Al133": "F131 1.75, C135 1.92, C139 1.93", "Cl134": "Zr103 2.73, Zr112 2.76"}, "bader_charges_e": {"Zr112": 2.77, "F131": -0.85, "Al133": 2.4, "Cl134": -0.66}, "gap_eV": {"r²SCAN+rVV10": 3.2, "HSE06-D3(BJ)": 4.12}, "dipole_e_Å": 0.6, "other_bonds_since_the_reactants": "Zr103–Cl134 formed, and Zr108–F126 parted"}, {"state": "the path's end", "is": "a minimum", "energy_eV": -1.42, "lengths_Å": {"Cl134–Zr112": 2.68, "Al133–F131": 1.83, "Al133–Cl134": 4.01, "F131–Zr112": 2.11}, "bonded_neighbours_Å": {"Zr112": "O109 2.08, O86 2.15, O88 2.17, F131 2.11, F121 2.21, F118 2.23, F102 2.30, F117 2.54, Cl134 2.68", "F131": "Al133 1.83, Zr112 2.11", "Al133": "F131 1.83, F129 1.86, C139 1.93, C135 1.94", "Cl134": "Zr103 2.61, Zr112 2.68"}, "bader_charges_e": {"Zr112": 2.77, "F131": -0.83, "Al133": 2.46, "Cl134": -0.6}, "gap_eV": {"r²SCAN+rVV10": 2.05, "HSE06-D3(BJ)": 2.98}, "dipole_e_Å": 0.12, "other_bonds_since_the_reactants": "Zr103–Cl134 and F129–Al133 formed, and Zr108–F126 parted"}, {"state": "the surface after the step", "is": "a minimum", "lengths_Å": {"Cl134–Zr112": 2.6}, "bonded_neighbours_Å": {"Zr112": "O109 2.04, O86 2.07, O88 2.09, F118 2.21, F102 2.26, F121 2.26, F117 2.45, Cl134 2.60", "Cl134": "Zr112 2.60, Zr103 2.75"}, "bader_charges_e": {"Zr112": 2.72, "Cl134": -0.62}, "gap_eV": {"r²SCAN+rVV10": 4.07, "HSE06-D3(BJ)": 5.1}, "band_edges_from_the_vacuum_eV": {"r²SCAN+rVV10": {"highest_filled": -8.93, "lowest_empty": -4.87}, "HSE06-D3(BJ)": {"highest_filled": -9.67, "lowest_empty": -4.57}}, "dipole_e_Å": 0.1, "other_bonds_since_the_reactants": "Zr103–Cl134 formed, and Zr108–F126 parted"}, {"state": "the leaving gas", "is": "a molecule of AlC₂H₆F", "lengths_Å": {"Al133–F131": 1.66}, "bonded_neighbours_Å": {"F131": "Al133 1.66", "Al133": "F131 1.66, C135 1.94, C139 1.94"}, "bader_charges_e": {"F131": -0.89, "Al133": 2.41}, "homo_lumo_gap_eV": {"r²SCAN+rVV10": 6.16, "HSE06-D3(BJ)": 6.67}}]}, "structures": {"about": "Positions in Å of the reacting groups and the atoms that hold them, with the vacuum along +z. The minima and saddles are r²SCAN+rVV10's. The slab is periodic in its plane, so two bonded atoms may be printed a cell apart.", "the path's start": "Zr103 -1.79 -0.31 14.79; Zr112 -1.44 3.40 14.96; F129 1.73 4.55 16.28; F131 -1.40 3.39 17.01; Al133 -1.33 2.20 18.45; Cl134 -2.23 0.34 17.44; C135 0.56 1.90 18.80; H136 1.12 2.83 18.70; H137 0.72 1.53 19.81; H138 1.00 1.18 18.11; C139 -2.70 2.84 19.65; H140 -2.44 3.80 20.10; H141 -3.66 2.97 19.14; H142 -2.88 2.14 20.47", "the saddle": "Zr103 -1.86 -0.28 14.75; Zr112 -1.45 3.27 15.04; F129 1.69 4.83 16.36; F131 -0.97 4.14 16.93; Al133 -0.25 3.80 18.49; Cl134 -1.60 1.30 16.96; C135 1.35 2.74 18.69; H136 2.23 3.34 18.45; H137 1.44 2.40 19.72; H138 1.36 1.86 18.04; C139 -1.32 4.75 19.77; H140 -1.23 5.82 19.62; H141 -2.38 4.51 19.64; H142 -1.05 4.53 20.80", "the path's end": "Zr103 -1.87 -0.26 14.77; Zr112 -1.44 3.27 15.09; F129 1.64 4.89 16.44; F131 -0.88 4.17 16.92; Al133 0.61 4.48 17.94; Cl134 -1.52 1.26 16.87; C135 1.34 2.84 18.66; H136 2.15 3.07 19.36; H137 0.59 2.30 19.24; H138 1.74 2.13 17.93; C139 0.34 6.06 19.02; H140 1.04 6.86 18.75; H141 -0.66 6.48 18.91; H142 0.49 5.84 20.08"}, "notes_on_the_results": {"doubts": ["By the surface after the step, Zr108–F126 parted too. The equation doesn't show that, and the energies include it.", "In the adsorbed complex, from which the barrier counts, the gas is bonded to Zr103 and F128 and not to the reacting site. In r²SCAN+rVV10 0.25 eV of that value is its move from there to the path's start.", "This path leaves the surface 0.79 eV above its lowest form, so its reaction energy, and any rise to its products, overstate what the exchange has to cost."]}, "run_times": ["search for a molecule's low forms with the learned potential OrbMol-v2, 2 runs (10 atoms): 18 to 21 s each on 8 vCPUs (AMD EPYC).", "search for the step's paths with the learned potential PET-MAD and D3(BJ) (142 atoms): 5,356 s on 16 vCPUs (AMD EPYC).", "r²SCAN+rVV10 relaxation, with the learned potential PET-MAD choosing the steps, 13 runs (132 to 142 atoms): 41 to 152 s each on 16 vCPUs (AMD EPYC, Intel Xeon).", "r²SCAN+rVV10 single point, with a search for lower electronic states, 16 runs (132 to 142 atoms): 85 to 191 s each on 16 vCPUs (AMD EPYC, Intel Xeon).", "r²SCAN+rVV10 relaxation of a molecule in the DFT code, with the learned potential PET-MAD choosing the steps, 3 runs (10 atoms): 19 to 40 s each on 8 vCPUs (AMD EPYC).", "r²SCAN+rVV10 single point of a molecule in the DFT code, with a search for lower electronic states, 5 runs (10 atoms): 26 to 54 s each on 8 vCPUs (AMD EPYC).", "r²SCAN+rVV10 search for saddles and their ends in the DFT code, with the learned potential PET-MAD choosing the steps (142 atoms): 8,217 s on 16 vCPUs (AMD EPYC).", "rev-vdW-DF2 single point of a molecule in the DFT code, with a search for lower electronic states, 4 runs (10 atoms): 18 to 37 s each on 8 vCPUs (AMD EPYC).", "RPBE single point of a molecule in the DFT code, with a search for lower electronic states, 4 runs (10 atoms): 11 to 18 s each on 8 vCPUs (AMD EPYC).", "HSE06-D3(BJ) single point of a molecule in the DFT code, with a search for lower electronic states, 4 runs (10 atoms): 29 to 37 s each on 8 vCPUs (AMD EPYC).", "ωB97M-V single point of a molecule in the DFT code, with a search for lower electronic states, 2 runs (10 atoms): 50 to 87 s each on 8 vCPUs (AMD EPYC).", "rev-vdW-DF2 single point, with a search for lower electronic states, 3 runs (132 atoms): 43 to 47 s each on 16 vCPUs (AMD EPYC).", "RPBE single point, with a search for lower electronic states, 3 runs (132 atoms): 34 to 40 s each on 16 vCPUs (AMD EPYC).", "HSE06-D3(BJ) single point, with a search for lower electronic states, 3 runs (132 atoms): 19 to 21 s each on one H200.", "ωB97M-V single point, with a search for lower electronic states, 3 runs (132 atoms): 42 to 47 s each on one H200.", "rev-vdW-DF2 single points on 4 structures in the DFT code, with a search for lower electronic states (142 atoms): 354 s on 16 vCPUs (AMD EPYC).", "RPBE single points on 4 structures in the DFT code, with a search for lower electronic states (142 atoms): 212 s on 16 vCPUs (AMD EPYC).", "HSE06-D3(BJ) single points on 4 structures in the DFT code, with a search for lower electronic states (142 atoms): 75 s on one H100.", "ωB97M-V single points on 4 structures in the DFT code, with a search for lower electronic states (142 atoms): 190 s on one H200.", "r²SCAN+rVV10 force constants by finite differences in the DFT code, 5 runs (132 to 142 atoms): 98 to 1,086 s each on 16 vCPUs (AMD EPYC).", "r²SCAN+rVV10 force constants by finite differences in the DFT code, 2 runs (10 atoms): 241 to 306 s each on 8 vCPUs (AMD EPYC).", "search for bound states with the learned potential PET-MAD and D3(BJ) (142 atoms): 511 s on 16 vCPUs (AMD EPYC).", "search for low forms with the learned potential PET-MAD and D3(BJ) (132 atoms): 1,340 s on 16 vCPUs (Intel Xeon).", "r²SCAN+rVV10 relaxation of a molecule in the DFT code, with the learned potential OrbMol-v2 choosing the steps, 2 runs (10 atoms): 19 to 28 s each on 16 vCPUs (AMD EPYC).", "a run of the DFT code that needed more memory, 2 runs (10 atoms): 33 to 49 s each on 8 vCPUs (AMD EPYC).", "ωB97M-V single point of a molecule in the DFT code, with a search for lower electronic states, 2 runs (10 atoms): 17 to 19 s each on one H200."]}